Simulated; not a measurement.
{"formula": "YZn2Sn", "space_group": "P4/mmm", "property": "orbital make-up of the electronic states", "method": {"name": "r²SCAN, with Löwdin's projections of the states", "program": "our DFT code", "known_error": "In our tests on 61 crystals, our DFT code and VASP agreed within 0.05 eV on a centre and 1 point on a share nine times in ten, but another choice of orbitals often changes a share by 10 to 60% of itself, and typically moves a centre by 0.1 eV, or by 0.3 for an early metal's d and 0.7 for a metal's p."}, "notes": ["Our DFT code projects the states on free atoms' orbitals, made orthogonal by Löwdin's method, and our own script averages over energy, so counts and shares are approximate.", "A shell's centre is the mean energy of the middle 80% of its filled states, over all its element's atoms, and its marks are the means around their 10% and 90% points. Its count includes its share of the bonds, so a formally empty shell has one too.", "In our tests against measurement (in arXiv:1505.05245 and arXiv:2007.11150), r²SCAN put the d states of Zn and Cd 1.6 to 3.2 eV too high.", "Energies are from the Fermi level, and states are counted down to −17 eV. A shell may have gaps between its marks, so its centre is a mean and needn't be a level. Weight in a distant band can pull a mark far out, and the centre too.", "Densities of states are of both spins, and are converged to about 5%, except beside narrow peaks and in dips. Those at the Fermi level are averaged over about 0.1 eV, so beside a steep edge they take in its tail.", "The rest of the states lies in shells that aren't named, such as most elements' outer s, or in no orbital, as between the atoms. Most metals' empty p shells aren't projected on, so their neighbours' counts and shares take in part of that weight.", "The d shell of Y is wide enough to take in part of the neighbours' states, so its weight in the filled states and at the Fermi level can be too high.", "These states are calculated without spin–orbit coupling, which would split Sn 5p.", "The remaining notes are on the crystal's structure and ground state.", "r²SCAN puts grey tin, the reference for Sn, about 0.1 eV per atom too far below white tin, the metal (against the real difference in Mehl et al., arXiv:2010.07168). So a metal's formation energy can be about 0.1 eV too high for each Sn atom, as our fit to measured intermetallics also finds, with a wide scatter. That changes its energy above the hull only where elemental Sn is a competing phase."], "values": {"filled_shells": {"Y 4d": {"electrons_per_atom": 2.8, "centre_eV": -2.24, "lower_mark_eV": -6.5, "upper_mark_eV": -0.5}, "Zn 3d": {"electrons_per_atom": 10.0, "centre_eV": -7.43, "lower_mark_eV": -7.6, "upper_mark_eV": -7.2}, "Sn 5s": {"electrons_per_atom": 1.5, "centre_eV": -7.69, "lower_mark_eV": -9.3, "upper_mark_eV": -3.9}, "Sn 5p": {"electrons_per_atom": 3.3, "centre_eV": -2.9, "lower_mark_eV": -6.2, "upper_mark_eV": -0.9}}, "states_at_the_fermi_level_per_eV_per_atom": 0.28, "mean_states_per_eV_per_atom_in_ranges_from_the_fermi_level": {"−1.5 to 0 eV": 0.45, "−0.3 to 0 eV": 0.27, "0 to 0.3 eV": 0.29, "0 to 1.5 eV": 0.35}, "shares_at_the_fermi_level_percent": {"Y 4d": 51, "Sn 5p": 18, "Sn 5s": 1, "Zn 3d": 1, "the rest": 29}, "states_at_the_fermi_level_per_eV_per_atom_of_its_element": {"Y 4d": 0.56, "Zn 3d": 0.006, "Sn 5s": 0.012, "Sn 5p": 0.2}}, "structure": {"cell": {"a": 4.337, "c": 4.353}, "sites": [["Y", "1a", 0, 0, 0], ["Zn", "2e", 0, 0.5, 0.5], ["Sn", "1c", 0.5, 0.5, 0]], "relaxed_in": "r²SCAN", "starting_structure": "a calculated one from the Alexandria database"}, "ground_state": {"method": "r²SCAN", "program": "our DFT code", "energy_above_hull_meV_per_atom": 125, "magnetic_order": "none"}, "notes_on_the_results": {"notes": ["Within 1.5 eV of the Fermi level the density of states, per eV and atom and averaged over about 0.1 eV, is highest (0.64) at −1.00 eV. Within 1.5 eV of the Fermi level it is lowest (0.27) at −0.10 eV."]}, "run_times": {"this_property": ["Our DFT code, r²SCAN single point with density of states (4 atoms, 8×8×8 k-mesh, 15×15×15 k-mesh for the density of states): 29 s on 4 vCPUs (Intel Xeon)."]}}